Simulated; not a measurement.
{"formula": "Ca2ThSi8O20", "space_group": "I422", "property": "point defect", "of": {"defect": "O vacancy", "site": ["O", "16k", 0.0485, 0.2463, 0.3733]}, "method": {"name": "HSE06 supercell at one k-point, with the atoms held where r²SCAN left them after a search in PBEsol, and corrected for its size", "program": "VASP 6.6.1, with our DFT code for the band gap and the permittivities, and pydefect 0.10.1 for the correction", "known_error": "Seven anion vacancies' levels were 0.5 eV from measured ones on average."}, "notes": ["VASP then ran HSE06 on three of the defect's structures and on the perfect cell, with the atoms held. Those are the states that were stable in r²SCAN or might become so, and the hybrid hasn't tested any other charge. The valence-band top is the perfect cell's highest level, moved by r²SCAN's step from its k-point to the true top, and the gap of 6.8 eV is HSE06's by our DFT code. These values leave out spin–orbit coupling, which hardly changes the ground state's gap.", "Only the nearest neighbours are listed, so longer bonds may be left out.", "The remaining notes are on the crystal's structure and ground state.", "The gap in r²SCAN is typically 20 to 30% too narrow, by our tests."], "caution": "Some of these results are doubtful; see the notes after them.", "values": {"host_band_gap_eV": 6.79, "stable_charges": [2, 0], "further_charges_may_be_stable": true, "transition_levels": [{"charges": "+2/0", "above_valence_band_eV": 2.78, "below_conduction_band_eV": 4.01}]}, "structure": {"cell": {"a": 7.478, "c": 15.041}, "sites": [["Ca", "4c", 0, 0.5, 0], ["Th", "2a", 0, 0, 0], ["Si", "16k", 0.1674, 0.2479, 0.6474], ["O", "8j", 0.2037, 0.7037, 0.25], ["O", "16k", 0.0485, 0.2463, 0.3733], ["O", "16k", 0.106, 0.2569, 0.9193]], "relaxed_in": "r²SCAN", "starting_structure": "a measured one from the Crystallography Open Database"}, "ground_state": {"method": "r²SCAN", "program": "our DFT code", "energy_above_hull_meV_per_atom": 0, "magnetic_order": "none"}, "notes_on_the_results": {"notes": ["Charges from +2 to 0 were calculated, in a supercell of 124 atoms whose images lie 10.6 Å apart. There, at one mean-value k-point, away from Γ, VASP relaxed ten defect structures with PBEsol, and then, with r²SCAN, the best at each charge that the defect held. A relaxation stops, often at its first step in the second functional, once it is predicted to gain under 4 meV more in the first or 8 meV in the second, and that gain is counted. One that runs out of steps may have up to 50 meV left. The size correction (after Kumagai and Oba) uses a static permittivity of 6.1 to 7.1 by axis. Of three sites it is on the one that is lowest at a charge of +2, by 0.56 and 1.79 eV in PBEsol. Its other charges were started only there, and on another site its levels may differ.", "As the Fermi level rises through the gap, the defect's charge goes from +2 to 0. (+2/0) lies 2.78 eV above the valence-band top and 4.01 eV below the conduction-band bottom. It takes more than one electron at once (negative U), and there the charge +1 lies 0.25 eV higher. No negative state was found to be stable in the gap.", "Counting from the valence-band top, the study from r²SCAN's energies, in the same gap, has (+2/0) at 2.74 eV.", "At a charge of +2, one Si atom nearby moves 1.1 Å away from the site, and then has 4 O at 1.59 to 1.72 Å, while one other Si atom moves 0.6 Å away from the site. At a charge of 0, its 2 nearest Si (at first 1.64 Å away) move about 0.3 Å inwards.", "No run was made at a negative charge, since the search stops where PBEsol shows no level of the defect's own for more electrons, so such a state isn't ruled out.", "HSE06 often makes so wide a gap too narrow, by a few tenths of an eV or, in the widest, by over 2 eV, so levels may lie further from one edge or both than is given, and one just inside the true gap may be missed."]}, "run_times": {"this_property": ["Our DFT code, r²SCAN single point (31 atoms, 3×3×3 k-mesh): 19 s on 4 vCPUs (AMD EPYC).", "Our DFT code, HSE06 single point (31 atoms, 16 k-points): 49 s on 16 vCPUs (AMD EPYC).", "Our DFT code, r²SCAN single point with band energies (31 atoms, 75 k-points, bands at 4 k-points): 32 s on 4 vCPUs (AMD EPYC).", "Our DFT code, r²SCAN DFPT Γ-point phonons, permittivity and Born charges with their ground state (31 atoms, 3×3×3 k-mesh, further k-points of its own for the field's response): 73 s on 16 vCPUs (AMD EPYC).", "pydefect, finite-size charge corrections, 10 runs: 2 to 3 s each on 4 vCPUs, summing to 23 s.", "Its runs, timed or not, include those on the perfect crystal, and the semilocal search for the defect's structures."]}}